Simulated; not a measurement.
{"formula": "Cs2CrPu2Se6", "space_group": "C2/m", "property": "Bader charges", "method": {"name": "r²SCAN+rVV10, with Bader's analysis of the density", "program": "our DFT code", "known_error": "In our tests on over 100 crystals, our DFT code's and VASP's mean charges of an element differed by 0.01 e in the median, and by about 0.3 e at most, in perchlorates, where our DFT code's match a calculation with all the electrons."}, "notes": ["A Bader charge is not an oxidation state: in a salt it's usually smaller, and in an alloy it also counts how the atoms share the space.", "Our own script averages the atoms' charges, and gives any maximum of the density on a bond between two like atoms of a non-metal or metalloid to those atoms.", "Electrons between the atoms, as in an electride, count as an atom's unless the density has a maximum there.", "The values leave out spin–orbit coupling.", "The remaining notes are on the crystal's structure and ground state.", "A partly filled 5f shell has several states in r²SCAN, and a calculation can end in one that is up to 0.1 eV per atom above the lowest, with another gap and another ranking of the magnetic orders.", "Without a U, r²SCAN+rVV10 can turn an insulating sulfide or selenide with moments into a metal, as r²SCAN did GaV₄S₈ in our tests, though most such metals had no gap in HSE06 either.", "r²SCAN+rVV10 can give a metal moments that are too large, or that the real one lacks, and can choose the wrong order."], "caution": "The crystal's structure or ground state is in some doubt; see the notes after the results.", "values": {"mean_charges_e": {"Cs": 0.8, "Cr": 1.29, "Pu": 1.78, "Se": -1.07}, "mean_basin_volumes_Å3": {"Cs": 38.1, "Cr": 11.4, "Pu": 20.7, "Se": 35.4}}, "structure": {"cell": {"a": 7.159, "b": 11.895, "c": 8.761, "beta": 105.74}, "sites": [["Cs", "4g", 0, 0.1752, 0], ["Cr", "2c", 0, 0, 0.5], ["Pu", "4h", 0, 0.3331, 0.5], ["Se", "4i", 0.2394, 0, 0.3223], ["Se", "8j", 0.2177, 0.1533, 0.6778]], "relaxed_in": "r²SCAN+rVV10", "starting_structure": "a calculated one from the Alexandria database"}, "ground_state": {"method": "r²SCAN+rVV10", "program": "our DFT code", "energy_above_hull_meV_per_atom": 58, "magnetic_order": "ferromagnetic", "kind_of_order_is_decided_in_this_method": false}, "notes_on_the_results": {"notes": ["The basins leave out 5% of the cell, where the density is under 0.001 electrons per bohr³.", "The remaining notes are on the crystal's structure and ground state.", "The ground state's moments on plutonium are the spins alone, without the orbital moments that spin–orbit coupling brings. The real moments on plutonium, and their order, may be quite different, or they may vanish.", "The magnetic order is undecided, since the lowest states are too close to rank with confidence.", "The ground state's Fermi level lies less than 0.1 eV above a gap of about 0.4 eV, with 1 electron between them for every 11 atoms. r²SCAN puts the filled 5f levels of plutonium too high and the empty ones too low, which can close a gap, and then makes its magnetic order unreliable."]}, "run_times": {"this_property": ["Our DFT code, r²SCAN+rVV10 single point with Bader charges (11 atoms, 294 k-points, spin-polarised): 3.9 min on 16 vCPUs (Intel Xeon)."]}}